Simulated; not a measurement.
{"formula": "NdPt5", "space_group": "P6/mmm", "property": "electric field gradients and quadrupole couplings", "method": {"name": "r²SCAN", "program": "our DFT code", "known_error": "These runs use's own PAW data, which differ from the ground state's."}, "notes": ["The gradients are for atoms at rest. Vzz is the tensor's principal value of largest size. A site's number counts its element's sites in the structure's order.", "Spin–orbit coupling is left out, which can move the gradients at and beside Pt. In our tests it moved some heavy elements' by next to nothing, and Bi's in Bi₂Se₃ by over half.", "In our tests on five metals of lanthanides with 4f in the core, each relaxed in both codes, our DFT code's and VASP's gradients at atoms other than the lanthanide and Pt differed by up to a quarter, and small ones and their asymmetries by more.", "The remaining notes are on the crystal's structure and ground state.", "Nd is calculated as trivalent, with its 4f electrons held in the core, so their moment and levels are left out. Its PAW file is pslibrary's, regenerated with an added f projector that was set by agreement with VASP.", "The ground state's values with spin–orbit coupling are our DFT code's without it, plus the changes that VASP finds in r²SCAN, since our DFT code can't add it with our PAW files that hold 4f electrons in the core."], "caution": "Some of these results are doubtful; see the notes after them.", "values": {"sites": {"Nd": {"Vzz_1e21_V_per_m2": null}, "Pt1": {"Vzz_1e21_V_per_m2": -14.2, "asymmetry": 0.0, "Vzz_axis": "along c"}, "Pt2": {"Vzz_1e21_V_per_m2": -16.4, "asymmetry": 0.99}}}, "structure": {"cell": {"a": 5.375, "c": 4.415}, "sites": [["Nd", "1a", 0, 0, 0], ["Pt", "2c", "1/3", "2/3", 0], ["Pt", "3g", 0.5, 0, 0.5]], "relaxed_in": "r²SCAN", "starting_structure": "a measured one from the Crystallography Open Database"}, "ground_state": {"method": "r²SCAN", "program": "our DFT code", "energy_above_hull_meV_per_atom": 0, "magnetic_order_without_4f_moments": "none"}, "notes_on_the_results": {"notes": ["In 10²¹ V/m², Vzz comes out as +17.4 (asymmetry 0.00) at Nd. That isn't given as a value, since the 4f electrons are frozen as a round shell, which leaves out their own gradient.", "By Löwdin's projections in our DFT code, Pt1's d orbitals hold 9.00 electrons, and dxy + dx²−y² − (dxz + dyz)/2 − dz² is +0.23, with z along the axis of Vzz; Pt2's d orbitals hold 8.95 electrons, and dxy + dx²−y² − (dxz + dyz)/2 − dz² is +0.16, with z along the axis of Vzz. These counts move charge from anions to cations, so they compare only between sites with like neighbours, and to about 0.03 electron. A positive imbalance makes Vzz more positive, but uneven p orbitals, which aren't counted, often outweigh it.", "The gradient at Pt1 and Pt2 is what is left of large parts that cancel.", "We haven't compared a gradient at Pt1 and Pt2 with measurement, so the known error doesn't cover it.", "Where the asymmetry is near 1, Vzz's sign and axis say little."]}, "run_times": {"this_property": ["Our DFT code, r²SCAN single point with electric field gradients (6 atoms, 4,275 k-points): 69 s on 4 vCPUs (Intel Xeon).", "Our DFT code, r²SCAN single point with electric field gradients on a coarser k-mesh as a check (6 atoms, 2,160 k-points): 57 s on 4 vCPUs (Intel Xeon).", "Our DFT code, r²SCAN single point (6 atoms, 891 k-points): 17 s on 4 vCPUs (Intel Xeon).", "Together these used 9.5 vCPU-minutes."]}}